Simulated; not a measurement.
{"formula": "Sc3Ge7", "space_group": "Cmmm", "property": "surface energy and work function", "of": {"face": "(1 1 0)", "terminations": ["Ge, with Sc at 0.36 Å, Ge at 0.72 Å, Ge at 1.18 Å, Sc at 1.55 Å, Ge at 1.89 Å and Ge at 2.26 Å beneath it as cut", "Ge, with Sc at 0.38 Å, Ge at 0.72 Å and Ge at 1.08 Å beneath it as cut"]}, "method": {"name": "r²SCAN on a slab", "program": "dft", "known_error": "In our r²SCAN tests, work functions were 0.2 eV too low on average and up to 0.7 (37 faces of 16 crystals), and five elements' mean surface energies within 21% of measurement; compounds' are untested."}, "notes": ["The surface stress is rough: in our test on one face of a metal, it went from 0.8 to 1.9 N/m with the mesh and the thickness.", "The cut breaks 20.9 Sc–Ge (2.74 to 3.00 Å), 14.7 Ge–Ge (2.54 to 2.98 Å) and 2.1 Sc–Sc (3.65 Å) bonds per nm², for the two new faces together.", "The slab's two sides differ, so its energy and stress are their means, and any pair of numbers is in the order of the terminations.", "The slab is bare and stoichiometric. A learned potential (PET-OMat) chose its cut and starting positions, from which r²SCAN relaxed it, with its middle held. A reconstruction may have been missed, and no other thickness was tried."], "caution": "Some of these results are doubtful; see the notes after them.", "values": {"mean_surface_energy_J_per_m2": 0.9, "work_function_eV": [4.28, 4.31], "mean_tensile_surface_stress_averaged_over_directions_N_per_m": 1.5, "outer_atoms_move_out_from_slab_middle_A": [{"Ge": -0.11}, {"Ge": 0.04}]}, "structure": {"cell": {"a": 3.843, "b": 24.123, "c": 3.91}, "sites": [["Sc", "2a", 0, 0, 0], ["Sc", "4j", 0, 0.3144, 0.5], ["Ge", "2c", 0.5, 0, 0.5], ["Ge", "4i", 0, 0.2156, 0], ["Ge", "4i", 0, 0.4045, 0], ["Ge", "4j", 0, 0.0944, 0.5]], "relaxed_in": "r²SCAN", "starting_structure": "a calculated one from the Open Quantum Materials Database", "slab": {"atoms": 30, "thickness_A": 11.4, "surface_cell": {"a": 3.91, "b": 12.21, "gamma": 90.0}}}, "ground_state": {"method": "r²SCAN", "program": "dft", "energy_above_hull_meV_per_atom": 83, "magnetic_order": "none"}, "notes_on_the_results": {"notes": ["Relaxing forms new Ge–Ge bonds of 2.65 Å in place of severed ones.", "It moves Ge atoms by up to 1.4 Å, so the values are of a face that has rearranged, and may no longer end as it was cut.", "Another cut of this face gives 0.92 J/m²."]}, "run_times": {"this_property": ["The learned potential PET-OMat, first guess at the structure, which DFT may not use (10 atoms): 9 s on 4 vCPUs (AMD EPYC).", "The learned potential PET-OMat, screening and relaxations of candidate slabs, 3 runs (at most 112 atoms): from 49 s (1 face) to 4.2 min (14 faces) on 16 vCPUs, summing to 5.9 min.", "r²SCAN relaxation in a fixed cell, 5 runs (cell with vacuum): from 17 s (10 atoms, 100 k-points, 5 steps) to 1.7 min (60 atoms, 15 k-points, 7 steps) on 16 vCPUs (Intel Xeon), summing to 5.3 min.", "r²SCAN single point (10 atoms, 210 k-points, cell with vacuum): 62 s on 4 vCPUs (Intel Xeon).", "r²SCAN single point, 9 runs: from 34 s (10 atoms, 1,260 k-points) to 1.7 min (30 atoms, 70 k-points, cell with vacuum) on 16 vCPUs (Intel Xeon), summing to 9.1 min.", "Together these used 5.5 vCPU-hours.", "These runs were for 5 cuts of its faces together."]}}